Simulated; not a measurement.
{"formula": "In3NpF7", "space_group": "Cm", "property": "refractive index and optical absorption", "method": {"name": "r²SCAN by independent particles, moved to HSE06's gap, without excitons, local fields, phonons or spin–orbit coupling", "program": "dft", "known_error": "We have no test on magnets, and in our tests on 54 other crystals with direct gaps over 1.2 eV, it missed the refractive index measured below the gap by 3% on average."}, "notes": ["In a magnet one shift for all transitions is crude, and those within an ion's own shell, which colour many such crystals, are missing. With Np, spin–orbit coupling could lower the edge by anything from almost nothing to about 1.2 eV, and no value from this spectrum is corrected for that. If p, d or f levels of Np form a band edge, spin–orbit coupling mixes them, which can brighten a weak or forbidden transition, though not one that parity forbids, and can shrink the spread between polarisations. r²SCAN misplaces the f levels of Np, so the transitions from or to them are unreliable.", "Spin–orbit coupling, which is left out, splits a partly filled f shell, and may change the gap and this spectrum markedly.", "The onsets share the error of HSE06's gap. We have no test on such magnets, and in our tests on four magnetic dioxides of actinides HSE06 missed the measured gap by 0.3 eV on average.", "The remaining notes are on the crystal's structure and ground state.", "A partly filled 5f shell has several states in r²SCAN, and a calculation can end in one that is up to 0.1 eV per atom above the lowest, with another gap and another ranking of the magnetic orders.", "The ground state's moments on neptunium are the spins alone, without the orbital moments that spin–orbit coupling brings. The real moments on neptunium, and their order, may be quite different, or they may vanish.", "r²SCAN puts the filled 5f levels of neptunium too high and the empty ones too low, so the real gap may be much wider than r²SCAN's, as it was by 1.5 to 2 eV in our tests of three dioxides.", "r²SCAN can choose the wrong magnetic order, or give one to a crystal that really has none."], "caution": "The crystal's structure or ground state is in some doubt; see the notes after the results.", "values": {"refractive_index_at_long_wavelengths": 1.87, "electronic_permittivity": 3.49, "refractive_index_at_589_nm": 1.96, "refractive_index_at_589_nm_by_polarisation": {"nearly perpendicular to the bc plane": 1.84, "at 8° from c": 2.01, "along b": 2.03}, "birefringence_at_long_wavelengths": 0.14, "birefringence_at_589_nm": 0.182, "abbe_number": null, "onset_of_direct_absorption_at_1_per_μm_eV": 2.69, "onset_above_band_gap_eV": 0.05, "onset_of_direct_absorption_at_10_per_μm_eV": 4.34, "direct_absorption_at_589_nm_per_μm": 0, "efficiency_of_an_ideal_solar_cell_0.5_μm_thick_by_direct_absorption_percent": 8.7}, "structure": {"cell": {"a": 9.803, "b": 8.119, "c": 6.956, "beta": 124.33}, "sites": [["In", "2a", 0, 0, 0], ["In", "4b", 0.0555, 0.2364, 0.5948], ["Np", "2a", 0.4986, 0, 0.1071], ["F", "2a", -0.3364, 0, 0.0004], ["F", "2a", 0.2923, 0, 0.1426], ["F", "2a", 0.6108, 0, 0.5229], ["F", "4b", 0.0948, 0.2503, 0.279], ["F", "4b", 0.3391, 0.1757, 0.8235]], "relaxed_in": "r²SCAN", "starting_structure": "a calculated one from the Alexandria database"}, "ground_state": {"method": "r²SCAN", "program": "dft", "energy_above_hull_meV_per_atom": 128, "magnetic_order": "ferromagnetic", "kind_of_order_is_decided_in_this_method": false}, "notes_on_the_results": {"notes": ["Every transition is moved up by 1.15 eV, which makes the least direct gap 2.64 eV, as in HSE06. That is also its band gap, to within 0.02 eV.", "The transition across r²SCAN's least direct gap, at Γ, is weak: its Kane energy 2|p|²/m is 0.03 eV, as a mean over polarisations. The first transition at that point whose mean Kane energy is 1 eV or more lies 1.92 eV higher.", "Some polarisation reaches 1 per μm at 2.67 eV, and at 2.80 eV all of them do, a spread of 0.13 eV. The first polarisation lies at 8° from a and the last at 20° from c, 83° apart.", "Up to 10 eV, the mean ε₂, smoothed by 0.1 eV, has peaks of 0.61 at 3.3 eV, 5.0 at 4.7 eV and 4.1 at 5.8 eV.", "The mean index rises by 0.1056 from 656 to 486 nm, for an Abbe number of 9.1, which doesn't count, since the crystal absorbs at or near those wavelengths.", "Sunlight (AM1.5G) offers 4.7 mA/cm² above the band gap of 2.63 eV, of which a film 500 nm thick on a mirror, with no reflection at its front, absorbs 4.1. With only the radiative loss of a perfect absorber with that gap, a film's efficiency would be 8.7%.", "The remaining notes are on the crystal's structure and ground state.", "The crystal's relaxation moved far from the starting structure.", "The magnetic order is undecided, since the lowest states are too close to rank with confidence.", "The magnetic order is in doubt, since the runs that ranked the orders may have filled the orbitals differently."]}, "run_times": {"this_property": ["HSE06 single point with band energies, 2 runs (11 atoms, 36 k-points, bands at 4 k-points, spin-polarised): 2.1 to 6.7 min each on 16 vCPUs (Intel Xeon).", "PBEsol+U single point, 3 runs (11 atoms, 12 k-points, spin-polarised): 10 to 51 s each on 4 vCPUs (Intel Xeon), summing to 1.8 min.", "PBEsol+U search for the lowest filling of the orbitals (11 atoms, 12 k-points, spin-polarised, light settings): 2.2 min on 4 vCPUs (Intel Xeon).", "r²SCAN single point with independent-particle optics, 2 runs (11 atoms, 180 k-points, spin-polarised): 50 s (1 k-point for the optics, 29 empty bands) and 6.3 min (56 empty bands, k·p interpolation between the k-points) on 16 vCPUs (Intel Xeon).", "Together these used 4.5 vCPU-hours."]}}